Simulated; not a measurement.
{"formula": "C14H22N8O12", "space_group": "P-1", "property": "relaxed structure and formation energy", "method": {"name": "r²SCAN+rVV10", "program": "dft", "known_error": "On molecular and organic crystals with hydrogen in our tests, none with a Hubbard U, it put 14 formation energies 0.1 eV per atom below their measured enthalpies, and made volumes 5% too small, on average. Its competing phases and elements may have used any of our builds. Put on one zero, their energies agreed within 0.13 meV per atom in nine of ten, but about one magnetic run in fifty ended in another state."}, "notes": ["The hull is built from a list of measured and predicted phases of these elements, in the same method. Most of those were relaxed by a learned potential and then loosely by DFT, which in a few left the potential's cell as it was.", "The formation energy leaves out zero-point energy, which matters with so much hydrogen, and in our tests those of compounds rich in N–H bonds lay 0.06 to 0.19 eV per atom below their measured enthalpies.", "The cohesive energy is relative to free atoms, and not to free molecules.", "An organic compound can lie far above the hull and still keep, since its bonds change only over high barriers.", "The groups are judged by their atoms' distances, and leave out bonds to metals.", "A label such as C1 counts that element's sites, in the structure's order.", "The formation energy is relative to graphite, H₂ molecules, O₂ molecules and N₂ molecules.", "Our list of phases has no other structure of this formula, so none was compared.", "In a crystal of molecules, the gap in r²SCAN+rVV10 was typically 35 to 45% narrower than by G₀W₀ in our tests."], "values": {"formation_energy_eV_per_atom": -0.26, "energy_above_hull_meV_per_atom": 453, "cohesive_energy_eV_per_atom": 4.4, "band_gap_eV": 2.81, "gap_is_direct": false, "least_direct_gap_eV": 2.85, "density_g_per_cm3": 1.64, "volume_Å3_per_atom": 8.92, "magnetic_order": "none", "covalent_groups_of_non_metals_per_formula_unit": {"C14H22N4": 1, "NO3": 4}, "dimensions_of_bonding": 0, "is_polar": false, "nearest_neighbours_Å": {"H–N": 1.05, "C–H": 1.08, "O–N": 1.23, "C–C": 1.38}, "neighbours": {"C1 and C7": "2 H at 1.09 Å (109 to 111° apart), 1 C at 1.49 to 1.52 Å and 1 N at 1.48 to 1.50 Å (C–C–N 109 to 110°)", "C2 and C4": "1 H at 1.08 Å and 2 C at 1.38 to 1.39 Å (C–C–C 119 to 120°)", "C3": "3 C (1 at 1.38, 1 at 1.39 and 1 at 1.49 Å)", "C5 and C6": "1 H at 1.08 to 1.09 Å, 1 N at 1.34 Å and 1 C at 1.38 Å (N–C–C 120°)", "H1, H2, H3, H4, H5, H7, H9 and H11": "1 C at 1.08 to 1.09 Å", "H6, H8 and H10": "1 N at 1.05 Å, facing 1 O at 1.66 to 1.73 Å (N–H···O 171 to 176°)", "O1, O2, O3, O4, O5 and O6": "1 N at 1.23 to 1.27 Å", "N1 and N4": "3 O at 1.23 to 1.27 Å", "N2": "2 H at 1.05 Å (105° apart) and 2 C at 1.48 and 1.50 Å (C–N–C 112°)", "N3": "1 H at 1.05 Å and 2 C at 1.34 Å (C–N–C 123°)"}, "lowest_mixture_of_other_formulas": [{"formula": "NH4HCO3", "space_group": "Pccn", "share_of_atoms": 0.625, "formation_energy_eV_per_atom": -0.965, "structure_is_from": "the Materials Project"}, {"formula": "C", "share_of_atoms": 0.174}, {"formula": "NH4CH2O2N", "space_group": "Ibam", "share_of_atoms": 0.147, "formation_energy_eV_per_atom": -0.731, "structure_is_from": "the Materials Project"}, {"formula": "N2", "space_group": "P4_2/mnm", "share_of_atoms": 0.054, "formation_energy_eV_per_atom": -0.047, "structure_is_from": "the Materials Project"}], "energy_above_that_mixture_meV_per_atom": 453}, "structure": {"cell": {"a": 6.233, "b": 8.185, "c": 10.638, "alpha": 88.08, "beta": 101.44, "gamma": 109.96}, "sites": [["C", "2i", 0.0111, 0.3501, 0.3233], ["C", "2i", 0.0537, 0.7237, 0.9123], ["C", "2i", 0.0872, 0.7755, 0.7895], ["C", "2i", 0.145, 0.8434, 0.0153], ["C", "2i", 0.2103, 0.9478, 0.7728], ["C", "2i", 0.2637, 0.0145, 0.9929], ["C", "2i", 0.3742, 0.4951, 0.4799], ["H", "2i", 0.0451, 0.4104, 0.0735], ["H", "2i", 0.0261, 0.4818, 0.2938], ["H", "2i", 0.0926, 0.6877, 0.6023], ["H", "2i", 0.1241, 0.8073, 0.112], ["H", "2i", 0.246, 0.9976, 0.6805], ["H", "2i", 0.2449, 0.2326, 0.4238], ["H", "2i", 0.2857, 0.466, 0.5612], ["H", "2i", 0.3465, 0.3636, 0.3097], ["H", "2i", 0.3389, 0.1169, 0.0672], ["H", "2i", 0.3853, 0.1899, 0.8565], ["H", "2i", 0.3607, 0.6157, 0.4383], ["O", "2i", 0.1149, 0.7832, 0.3954], ["O", "2i", 0.2551, 0.0417, 0.4875], ["O", "2i", 0.2843, 1.0079, 0.291], ["O", "2i", 0.2789, 0.4252, 0.9057], ["O", "2i", 0.4807, 0.6333, 0.8001], ["O", "2i", 0.4715, 0.6173, 0.1945], ["N", "2i", 0.2186, 0.9426, 0.3902], ["N", "2i", 0.2509, 0.3523, 0.3821], ["N", "2i", 0.2919, 0.0606, 0.8736], ["N", "2i", 0.427, 0.4804, 0.8385]], "relaxed_in": "r²SCAN+rVV10", "before_relaxation": {"source": "a measured one from the Crystallography Open Database", "space_group": "P-1", "cell": {"a": 6.61, "b": 8.21, "c": 10.764, "alpha": 90.07, "beta": 100.1, "gamma": 111.18}, "sites": [["C", "2i", 0.0356, 0.3623, 0.3254], ["C", "2i", 0.0465, 0.7245, 0.9075], ["C", "2i", 0.0728, 0.7686, 0.7858], ["C", "2i", 0.1465, 0.8482, 0.0083], ["C", "2i", 0.1997, 0.9382, 0.7687], ["C", "2i", 0.2671, 0.0155, 0.9854], ["C", "2i", 0.3838, 0.4982, 0.4809], ["H", "2i", 0.0392, 0.3894, 0.0784], ["H", "2i", 0.0482, 0.4782, 0.2996], ["H", "2i", 0.0544, 0.666, 0.6097], ["H", "2i", 0.1318, 0.8181, 0.0904], ["H", "2i", 0.222, 0.971, 0.688], ["H", "2i", 0.245, 0.2597, 0.4052], ["H", "2i", 0.3104, 0.4744, 0.5531], ["H", "2i", 0.332, 0.375, 0.3166], ["H", "2i", 0.3326, 0.1014, 0.0518], ["H", "2i", 0.371, 0.1571, 0.847], ["H", "2i", 0.3878, 0.6114, 0.453], ["O", "2i", 0.1382, 0.783, 0.4093], ["O", "2i", 0.248, 0.0489, 0.4836], ["O", "2i", 0.2601, 0.9965, 0.2949], ["O", "2i", 0.2757, 0.4229, 0.9029], ["O", "2i", 0.4681, 0.6323, 0.8018], ["O", "2i", 0.4889, 0.6151, 0.1983], ["N", "2i", 0.2156, 0.9401, 0.3947], ["N", "2i", 0.2596, 0.3614, 0.3777], ["N", "2i", 0.2906, 0.0554, 0.867], ["N", "2i", 0.4143, 0.4795, 0.8367]]}}, "measured": ["Measured at 295 K: a = 6.610 Å, b = 8.210 Å, c = 10.764 Å, α = 90.07°, β = 100.10° and γ = 111.18° (Liu et al., RSC Advances, 2014; COD 7217714). The relaxed volume is 6.6% smaller. In the measured cell, the relaxed fractional coordinates put every atom but H within 0.20 Å of its measured place, and every H within 0.30 Å. A measured place of H is often rough, above all where it was found with X-rays, which hardly see H and put it too near the atom that it is bonded to. One N atom's 3 nearest O in the measured crystal lie at a mean of 1.23 Å, and in the relaxed one the same atoms lie at a mean of 1.26 Å. Either the calculation or the measurement may be at fault, since published coordinates are often much less sure than the cell."], "notes_on_the_results": {"notes": ["DFT reaches this structure both by itself and after a learned potential has taken the relaxation's first steps. No distortion of lower symmetry was looked for, except any that an order of spins or orbitals brings, so the crystal may be unstable against one.", "Its volume ends 7% smaller than in the measured structure from which it began. The calculation leaves out thermal and zero-point expansion.", "The strongest bonds, judged by their lengths, form separate C₁₄H₂₂N₄ and NO₃ groups, and the shortest contact between those is H–O at 1.66 Å. Between atoms other than H it is O–N at 2.70 Å.", "No moments survive from a start with parallel spins.", "The band gap is indirect, from the zone-boundary point k = (0, 0.5, 0) to the zone-boundary point k = (−0.5, 0.5, 0.5). The least direct gap lies at the zone-boundary point k = (−0.5, 0.5, 0.5). Here k is in the reciprocal axes of the conventional cell."]}, "run_times": {"relaxation_and_ground_state": ["The learned potential PET-MAD, first guess at the structure, which DFT may not use (56 atoms): 41 s on 4 vCPUs (Intel Xeon).", "r²SCAN+rVV10 single point, 2 runs (56 atoms, spin-polarised): 9 s (18 k-points) and 43 s (24 k-points) on 16 vCPUs (Intel Xeon).", "r²SCAN+rVV10 relaxation, 5 runs (56 atoms): from 7 s (12 k-points, 2 steps) to 55 s (18 k-points, 13 steps) on 16 vCPUs (Intel Xeon), summing to 2.1 min.", "r²SCAN+rVV10 single point with band energies, 3 runs (56 atoms, 24 k-points): from 9 s (bands at 59 k-points) to 46 s (bands at 126 k-points) on 16 vCPUs, summing to 72 s.", "Together these used 69 vCPU-minutes."]}}